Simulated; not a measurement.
{"formula": "ZnSeBr", "space_group": "P2/m", "property": "spin–orbit splittings at the band edges", "method": {"name": "r²SCAN with spin–orbit coupling", "program": "dft", "known_error": "In our tests on 11 semiconductors with no atom heavier than tellurium, r²SCAN's split-off energies were typically 5% under the measured ones (in Carrier and Wei, arXiv:cond-mat/0403409), while its gaps are usually too narrow, and its spin splittings have had only one test against measurement (Sakano et al., arXiv:1205.3005)."}, "notes": ["The bands, and so the gap, were made self-consistent with spin–orbit coupling, with no atom moved.", "The crystal has an inversion, which with time reversal keeps every level twofold, so no band's spins are split.", "Coordinates of k are in the reciprocal axes of the conventional cell.", "The remaining notes are on the crystal's structure and ground state.", "The gap in r²SCAN+rVV10 is typically 20 to 30% too narrow, by our tests."], "structure": {"cell": {"a": 6, "b": 3.92, "c": 6.846, "beta": 103.63}, "sites": [["Zn", "2m", 0.1095, 0, 0.3018], ["Se", "2n", 0.185, 0.5, 0.1147], ["Br", "2m", 0.2919, 0, 0.6604]], "relaxed_in": "r²SCAN+rVV10", "starting_structure": "a calculated one from the Alexandria database"}, "values": {"r²SCAN_gap_without_the_coupling_eV": 1.87, "r²SCAN_gap_with_the_coupling_eV": 1.86, "valence_top_at": "zone-boundary point k = (0, 0, 0.5)", "conduction_bottom_at": "near k = (0.23, 0, 0.15)", "valence_spin_splitting_meV": 0, "valence_spin_splitting_coefficient_α_eV_Å": 0, "conduction_spin_splitting_meV": 0, "conduction_spin_splitting_coefficient_α_eV_Å": 0}, "ground_state": {"method": "r²SCAN+rVV10", "program": "dft", "energy_above_hull_meV_per_atom": 47, "magnetic_order": "none"}, "notes_on_the_results": {"notes": ["Without the coupling, neither edge is a threefold level that lies clear of the other bands, so no split-off energy is given.", "The remaining notes are on the crystal's structure and ground state.", "The crystal's relaxation began in space group P-1 with 6 atoms in the primitive cell, and ended within 0.03 Å of the higher symmetry of space group P2/m."]}, "run_times": {"this_property": ["r²SCAN single point, 2 runs (6 atoms): 4 s (60 k-points) and 12 s (240 k-points) on 4 vCPUs (Intel Xeon).", "r²SCAN single point with band energies, 2 runs (6 atoms, 60 k-points): 6 s (bands at 38 k-points) and 12 s (bands at 215 k-points) on 4 vCPUs (Intel Xeon).", "r²SCAN+SOC single point with band energies (6 atoms, 60 k-points, with a search for the band edges over many further k-points): 8 s on 16 vCPUs (Intel Xeon).", "Together these used 4.4 vCPU-minutes."]}}